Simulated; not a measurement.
{"formula": "Ca2NF", "space_group": "Fd-3m", "property": "point defect", "of": {"defect": "F on N's site"}, "method": {"name": "r²SCAN supercell at one k-point, searched from several starting structures in PBEsol, corrected for its size, and set against HSE06's band edges", "program": "VASP 6.6.1, with our DFT code for the band edges and the permittivity, and pydefect 0.10.1 for the correction", "known_error": "This sort of defect wasn't checked systematically, but donors' levels deeper than 0.1 eV were 0.4 eV from measured ones on average, and anion vacancies' 0.6 eV; formation energies were 0.5 eV off for Schottky and Frenkel pairs, nearly all in halides, and a like calculation of neutral oxygen vacancies was 0.8 eV off."}, "notes": ["Only the nearest neighbours are listed, so longer bonds may be left out.", "The remaining notes are on the crystal's structure and ground state.", "The gap in r²SCAN is typically 20 to 30% too narrow, by our tests."], "caution": "Some of these results are doubtful; see the notes after them.", "values": {"stable_charges": null, "transition_levels": null, "formation_energy_with_fermi_level_at_valence_band_top_eV": null, "formation_energy_with_fermi_level_in_mid_gap_eV": null}, "structure": {"origin_choice": 2, "cell": {"a": 9.93}, "sites": [["Ca", "32e", 0.2396, 0.2396, 0.2396], ["N", "16c", 0, 0, 0], ["F", "16d", 0.5, 0.5, 0.5]], "relaxed_in": "r²SCAN", "starting_structure": "a calculated one from the Open Quantum Materials Database"}, "ground_state": {"method": "r²SCAN", "program": "our DFT code", "energy_above_hull_meV_per_atom": 0, "magnetic_order": "none"}, "notes_on_the_results": {"notes": ["Charges from +2 to −2 were calculated, in a supercell of 64 atoms whose images lie 9.9 Å apart. There, at one mean-value k-point, away from Γ, VASP relaxed 18 defect structures with PBEsol, and then, with r²SCAN, the best at each charge that the defect held. A relaxation stops, often at its first step in the second functional, once it is predicted to gain under 4 meV more in the first or 8 meV in the second, and that gain is counted. One that runs out of steps may have up to 50 meV left. The size correction (after Kumagai and Oba) uses a static permittivity of 17.0.", "The band edges are HSE06's, by our DFT code, 3.0 eV apart. Aligned by the mean electrostatic potential, HSE06's valence-band top lies 0.48 eV below r²SCAN's, and its conduction-band bottom 0.24 eV above r²SCAN's, whose gap is 2.27 eV with the supercell's settings. Unless it is said below, a deep level stays put while those edges move, so its depth changes by that edge's shift.", "The defect's levels aren't settled, since at a charge of −2 the whole cell rearranged. Started from the same rearrangement, the perfect supercell gains nothing that matters in PBEsol, so the rearrangement is the defect's own, and reaches too far for this cell.", "The study goes on without counting those runs of the defect, so none of the numbers below is settled. As the Fermi level rises through the gap, the defect's charge goes from +2 to 0, then −1. (+2/0) lies 2.00 eV above the valence-band top and 0.99 eV below the conduction-band bottom. It takes more than one electron at once, but there the charge +1 lies 0.07 eV higher, so near that a negative U isn't shown. (0/−1) lies 2.41 eV above the valence-band top and 0.59 eV below the conduction-band bottom.", "At a charge of +2, it has 6 Ca at 2.52 Å, where N had 6 Ca at 2.38 Å. At a charge of 0, it has 6 Ca at 2.38 to 2.78 Å, where N had 6 Ca at 2.38 Å, and 2 F atoms have moved 2.0 to 2.1 Å off their sites. At a charge of −1, with one unpaired electron and 56% of the atoms' spin on eight Ca, it has 6 Ca at 2.36 to 2.76 Å, where N had 6 Ca at 2.38 Å, and 2 F atoms have moved 2.2 Å off their sites.", "Formation energy, not settled: −0.13 eV with the Fermi level in mid-gap (−3.13 eV at the valence-band top and 0.29 eV at the conduction-band bottom), under the conditions of growth that favour the defect most, with chemical potentials, counted from the elements at 0 K, of −6.36 eV for F and −2.64 eV for N, in equilibrium with solid CaF₂ from the Materials Project and solid Ca₂N from the Materials Project. Under the conditions that favour it least, it costs 1.47 eV more. Where the energy is below zero, the defect would form until it had moved the Fermi level.", "At a charge of 0 the defect can capture a hole from the valence-band top, which frees 1.94 eV. Its luminescence isn't settled, since its levels aren't, so these numbers are only for information. The atoms then move, by 10.0 amu^½ Å in mass-weighted distance, and give 0.78 eV to phonons, so the emission peaks at 1.15 eV. Of that relaxation, 0.28 eV is the correction for the cell's size, mostly for the ions' polarisation beyond it. The motion and its forces are only those within the cell. By the forces that set off that motion, the phonons' mean energy is 32 meV, and so the Huang–Rhys factor is 25. That makes the band 0.37 eV wide at half its height in the cold, and 0.50 eV at 300 K. The two states' parabolas cross 0.42 eV up, which is the classical barrier to capture without light. Any error in HSE06's gap passes into these energies. This capture is at the level (+1/0), 1.94 eV above the valence-band top and 1.06 eV below the conduction-band bottom. That isn't among the levels above, since the state at a charge of +1 misses being stable by 0.07 eV where it comes nearest. In that state, with one unpaired electron and 64% of the atoms' spin on four Ca, it has 6 Ca at 2.49 to 2.57 Å, where N had 6 Ca at 2.38 Å.", "At a charge of −2 at least one starting structure didn't settle, or rearranged the whole cell, and is left out.", "These further numbers aren't settled. Another state at a charge of −2 isn't counted, since the whole cell rearranged. If it is counted, then by r²SCAN's own states, at +2, +1, 0, −1 and −2, the uncounted state at a charge of −2 misses being stable by 0.70 eV. A carrier in a wide orbital is counted from its band edge there, and moves with it from r²SCAN to HSE06. The energy of so spread an electron depends on the cell. At its one k-point, the perfect crystal's lowest empty level lies 0.44 eV above the conduction-band bottom.", "Another form of this crystal is 4 meV per atom lower, so this one may be unstable to a distortion that this supercell can't hold."]}, "run_times": {"this_property": ["Our DFT code, r²SCAN single point (16 atoms, 4×4×4 k-mesh): 9 s on 4 vCPUs (AMD EPYC).", "Our DFT code, HSE06 single point (16 atoms, 4×4×4 k-mesh): 20 s on 16 vCPUs (AMD EPYC).", "Our DFT code, r²SCAN single point with band energies (16 atoms, 4×4×4 k-mesh, bands at 4 k-points): 9 s on 4 vCPUs (AMD EPYC).", "Our DFT code, r²SCAN DFPT Γ-point phonons, permittivity and Born charges with their ground state (16 atoms, 4×4×4 k-mesh, further k-points of its own for the field's response): 19 s on 16 vCPUs (AMD EPYC).", "pydefect, finite-size charge corrections, 21 runs: 2 to 3 s each on 4 vCPUs, summing to 45 s.", "Its runs, timed or not, include those on the perfect crystal, and any on an element, but not those behind its hull of competing phases."]}}